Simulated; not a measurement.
{"formula": "Mn5FeGe3", "space_group": "P6_3/mcm", "property": "relaxed structure and formation energy", "method": {"name": "r²SCAN", "program": "dft", "known_error": "On magnetic metals in our tests, it missed measured formation enthalpies by 0.08 eV per atom and volumes by 2% on average. Its competing phases and elements may have used any of our builds. Put on one zero, their energies agreed within 0.13 meV per atom in nine of ten, but about one magnetic run in fifty ended in another state."}, "notes": ["A learned potential took the relaxation's first steps, and DFT finished it. No distortion of lower symmetry was looked for, except any that an order of spins or orbitals brings, so the crystal may be unstable against one.", "The hull is built from a list of measured and predicted phases of these elements, in the same method. Most of those were relaxed by a learned potential and then loosely by DFT, which in a few left the potential's cell as it was.", "In our tests the cohesive energies of 22 transition metals missed by 0.4 eV per atom on average, and a compound carries its elements' errors in proportion.", "The states at the Fermi level are averaged over about 0.1 eV.", "A label such as Mn1 counts that element's sites, in the structure's order.", "The formation energy is relative to antiferromagnetic δ-Mn (lower in r²SCAN than its usual form), ferromagnetic bcc Fe and diamond Ge.", "Our list of phases has no other structure of this formula, so none was compared.", "r²SCAN puts the magnetic metals Cr, Fe and Co too low in energy beside many of their compounds, so one that has been made can seem unstable, most of all where that element is among its competing phases. In our tests, the formation energies of CoSb, Co₂P, Zr₂Co, HfCo₂, FeGe, FeSi and Cr₃Si lay about 0.1 to 0.2 eV per atom above measured ones, but those of Pt's alloys with Cr or Fe (CrPt₃, FePt, FePt₃ and Fe₃Pt) lay about as far below.", "r²SCAN can give a metal moments that are too large, or that the real one lacks, and can choose the wrong order.", "r²SCAN's large moments on Mn made several metals' volumes over 5% too large in our tests."], "caution": "Some of these results are doubtful; see the notes after them.", "values": {"formation_energy_eV_per_atom": -0.105, "energy_above_hull_meV_per_atom": 69, "cohesive_energy_eV_per_atom": 3.71, "band_gap_eV": 0.0, "states_at_fermi_level_per_eV_per_atom": 0.59, "unenhanced_sommerfeld_coefficient_mJ_per_K2_per_mol_of_atoms": 1.39, "density_g_per_cm3": 7.32, "volume_Å3_per_atom": 13.83, "magnetic_order": "antiferromagnetic", "kind_of_order_is_decided_in_this_method": false, "net_moment_μB_per_formula_unit": 0.0, "dimensions_of_bonding": 3, "is_polar": false, "nearest_neighbours_Å": {"Mn–Ge": 2.46, "Mn–Fe": 2.58, "Mn–Mn": 2.64}, "neighbours": {"Mn1": "8 Mn (2 at 2.64 and 6 at 2.91 Å) and 6 Ge at 2.72 Å", "Mn2": "5 Ge (2 at 2.46, 1 at 2.52 and 2 at 2.67 Å), 2 Fe at 2.58 Å and 4 Mn at 2.91 Å", "Fe": "6 Mn at 2.58 Å, 2 Fe at 2.64 Å and 6 Ge at 2.95 Å", "Ge": "9 Mn at 2.46 to 2.72 Å and 2 Fe at 2.95 Å"}, "shortest_distances_of_other_pairs_Å": {"Ge–Ge": 3.37}, "lowest_mixture_of_other_formulas": [{"formula": "Mn5Ge3", "space_group": "P6_3/mcm", "share_of_atoms": 0.356, "formation_energy_eV_per_atom": -0.193, "structure_is_from": "the Materials Project"}, {"formula": "MnFeGe", "space_group": "Pnma", "share_of_atoms": 0.333, "formation_energy_eV_per_atom": -0.157, "structure_is_by_analogy": true}, {"formula": "Mn5Ge2", "space_group": "Ibam", "share_of_atoms": 0.311, "formation_energy_eV_per_atom": -0.169, "structure_is_from": "the Materials Project"}], "energy_above_that_mixture_meV_per_atom": 69}, "structure": {"cell": {"a": 7.381, "c": 5.276}, "sites": [["Mn", "4d", "1/3", "2/3", 0], ["Mn", "6g", 0.3006, 0, 0.25], ["Fe", "2b", 0, 0, 0], ["Ge", "6g", 0.642, 0, 0.25]], "relaxed_in": "r²SCAN", "before_relaxation": {"source": "a calculated one from the Alexandria database", "space_group": "P6_3/mcm", "cell": {"a": 7.24, "c": 5.047}, "sites": [["Mn", "4d", "1/3", "2/3", 0], ["Mn", "6g", 0.2984, 0, 0.25], ["Fe", "2b", 0, 0, 0], ["Ge", "6g", 0.6356, 0, 0.25]]}}, "notes_on_the_results": {"notes": ["The magnetic order is undecided, since the lowest states are too close to rank with confidence.", "In its magnetic order, a distortion strains the crystal by up to 0.5% and shifts atoms by up to 0.04 Å, which is averaged out in the structure that is given."]}, "run_times": {"relaxation_and_ground_state": ["The learned potential PET-OMat, first guess at the structure, which DFT may not use (18 atoms): 8 s on 4 vCPUs (Intel Xeon).", "r²SCAN single point, 14 runs (spin-polarised): from 16 s (18 atoms, 216 k-points, light settings) to 3.2 min (18 atoms, 480 k-points) on 4 vCPUs, summing to 13 min.", "r²SCAN single point, 5 runs (spin-polarised): from 9 s (18 atoms, 288 k-points, light settings) to 87 s (36 atoms, 240 k-points) on 16 vCPUs, summing to 3.8 min.", "r²SCAN single point, 2 runs (spin-polarised, light settings): 4 s (36 atoms, 144 k-points) and 6 s (72 atoms, 96 k-points) on one H100 GPU.", "r²SCAN relaxation (18 atoms, 200 k-points, spin-polarised, 8 steps): 5 s on one H100 GPU.", "r²SCAN relaxation (18 atoms, 490 k-points, spin-polarised, 4 steps): 93 s on 4 vCPUs (Intel Xeon 6975P-C).", "r²SCAN relaxation, 2 runs (spin-polarised, 7 steps): 35 s (18 atoms, 175 k-points) and 78 s (36 atoms, 105 k-points) on 16 vCPUs.", "r²SCAN single point (18 atoms, 216 k-points, spin-polarised, light settings): 82 s on 4 vCPUs (Intel Xeon 6975P-C).", "r²SCAN relaxation (18 atoms, 175 k-points, spin-polarised, 6 steps): 2.6 min on 16 vCPUs (AMD EPYC).", "r²SCAN single point with band energies (36 atoms, 240 k-points, bands at 118 k-points, spin-polarised): 7 s on one H100 GPU.", "Together these used 3.3 vCPU-hours and 22 s of an H100."]}}